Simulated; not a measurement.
{"formula": "TaSe2", "space_group": "P-3m1", "property": "lattice thermal conductivity", "of": {"temperature_K": 600}, "method": {"name": "the phonons' Boltzmann equation by relaxation times, with three-phonon and isotope scattering but none by electrons, and wave-like tunnelling between branches, on forces from r²SCAN+rVV10", "program": "The DFT code and phono3py 4.13, with our own scripts for the force constants", "known_error": "In our tests near 300 K, some in PBEsol, crystals that were too anharmonic for this method or had imaginary modes came out at 0.3 to 4 times the measured value."}, "notes": ["The supercells' electrons are smeared by 0.2 eV, which weakens any anomaly that comes from the Fermi surface.", "Wavevectors q are in the reciprocal axes of the conventional cell.", "The values leave out spin–orbit coupling."], "caution": "Some of these results are doubtful; see the notes after them.", "structure": {"cell": {"a": 3.485, "c": 6.306}, "sites": [["Ta", "1a", 0, 0, 0], ["Se", "2d", "1/3", "2/3", 0.2592]], "relaxed_in": "r²SCAN+rVV10", "starting_structure": "a calculated one from the Materials Project"}, "values": {"conductivity_W_per_m_K": null}, "ground_state": {"method": "r²SCAN+rVV10", "program": "dft", "energy_above_hull_meV_per_atom": 28, "magnetic_order": "none"}, "notes_on_the_results": {"notes": ["The conductivity isn't settled, since the fitted force constants give imaginary phonons, among them one of 58i cm⁻¹ at q = (0, 2/7, 4/13) (in the Brillouin zone of P-3m1), moving the atoms mostly perpendicular to c, with 81% of its kinetic energy on Ta and 19% on Se. That may be the fit's error or a real instability.", "With the imaginary modes simply left out, phono3py gives 0.69 W/(m K) at 600 K, as a mean over directions, with principal values from 0.23 to 0.92. That is by relaxation times and tunnelling, and without four-phonon scattering. It may be far off, and counts as no value. In our test in DFT, five real crystals with modes of up to 110i cm⁻¹ came out at 0.3 to 1.9 times their measured conductivities.", "In r²SCAN+rVV10 the crystal has no gap, or one of under 0.1 eV. Heat that electrons carry, which is most of a good metal's, is left out, and so is their scattering of phonons. In our test, InAs, InSb and black phosphorus, whose calculated gaps are under 0.1 eV, came within 13% of their measured conductivities. Cu, TiC and θ-TaN came within 15% of the lattice's part in published calculations that have that scattering, but W was 4 times as high. Al was about 2 to 3.5 times as high as published even without it. TiN, HfN, TaC and NbC, which were checked for their high values, were 4 to 9 times as high as published lattice parts.", "A separate calculation of its harmonic spectrum, by frozen waves, found no imaginary mode at its own wavevectors.", "The remaining notes are on the crystal's structure and ground state.", "The crystal lies 28 meV per atom above another structure of this formula, a measured one (COD 2310532) in space group P6_3/mmc."]}, "run_times": {"this_property": ["Drawing of randomly displaced supercells: 1 s on 4 vCPUs (AMD EPYC).", "r²SCAN+rVV10 single point, 100 runs: from 11 s (18 atoms, 48 k-points) to 63 s (27 atoms, 36 k-points) on 16 vCPUs, summing to 38 min.", "phono3py, harmonic phonons, after a fit of force constants to given forces (3 atoms, 5,733 q-points): 5 s on 16 vCPUs (AMD EPYC).", "phono3py, phonon Boltzmann transport by relaxation times with three-phonon scattering, after a fit of force constants to given forces (3 atoms, 5,733 q-points): 5.7 min on 16 vCPUs (Intel Xeon).", "Together these used 12 vCPU-hours."]}}